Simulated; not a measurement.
{"material": "amorphous SiO₂/largely crystalline HfO₂ with an oxide layer of 75% Nb and 25% Ta", "family": "dipole layers between amorphous silica and largely crystalline hafnia", "design": {"dopant": "Ta", "codopant": "Nb", "share": 75}, "added_cations_1e14_per_cm2": {"Nb": 5.44, "Ta": 1.81}, "method": "Learned potentials made this structure. NEP89 quenched the two films, and PET-MAD relaxed them, and then, with every mass set to 25 u, melted the middle of the stack at 5000 K, held it at 3200 K for 4.5 ps, cooled it to 1400 K in 9 ps and then to 100 K, and relaxed it. r²SCAN at 500 eV (PAW, Γ point, dipole correction) then relaxed it for up to 12 steps, towards 0.12 eV/Å. Atoms tagged 0 stayed where the potentials put them, and those tagged 2 moved as one body. The undoped stacks' and crystalline oxides' values were calculated beforehand in the DFT code, with the same PAW files. A threshold shift is the vacuum step of a blank, which is the same stack with a layer of HfO₂, less this stack's.", "check_against_measurements": "This method missed its check: for six elements, differences between mean shifts were 0.32 V off, where 0.25 was allowed and predicting no change gives 0.44. That supports a large change's direction, and not its size. The other quantities are unchecked. No measured shift was compared for Nb.", "limits": "There is no silicon channel, gate metal or fixed charge, and the layer was put at the interface by hand. The potentials have no explicit long-range electrostatics. PET-MAD's energies favour large dipoles more than r²SCAN's do, so it probably exaggerates differences between layers. The slab's free faces can set its gap. The melt's height is fixed by an assumed volume for each oxide, which the added thickness mostly repeats.", "note": "This is one small glass. Its step scatters from glass to glass by 0.6 to 1.2 V, depending on the layer, so only the mean of many is a prediction. A state's shares are as the DFT code divides it among the atoms, and another division would give other shares.", "zero_of_the_shifts": "The blank only adds HfO₂ to HfO₂, which should shift nothing, yet its vacuum step lies 0.26 ± 0.05 V from that of the stack with no layer, for an unknown cause. So the zero of these shifts is unsure by about that much, and those from the blank were mostly more negative than the measured ones.", "threshold_shift_of_all_cells_V": {"mean": -0.292, "standard_error": 0.065, "cells": 128, "mean_from_the_stack_with_no_layer": -0.027}, "r2SCAN": {"vacuum_step_hafnia_less_silica_eV": 0.023, "slab_gap_eV": 3.52, "highest_filled_state_shares": {"Si": 0.0, "O": 0.95, "Hf": 0.03, "Nb": 0.01, "Ta": 0.0}, "lowest_empty_state_shares": {"Si": 0.01, "O": 0.32, "Hf": 0.01, "Nb": 0.65, "Ta": 0.01}, "threshold_shift_V": -0.419, "largest_force_left_eV_per_angstrom": 0.092, "dopants": {"Nb": {"effective_coordination_number": 4.66, "oxygen_bond_angstrom": 1.906, "share_of_its_oxygens_on_Si": 0.31, "share_of_its_oxygens_on_Hf": 0.62}, "Ta": {"effective_coordination_number": 4.98, "oxygen_bond_angstrom": 1.943, "share_of_its_oxygens_on_Si": 0.4, "share_of_its_oxygens_on_Hf": 0.6}}, "Si_O_Si_bridges": 40, "oxygens_on_one_Si": 15, "O_O_bonds": 0}, "structure_from_the_learned_potentials": {"cell_angstrom": [10.5, 10.5, 31.0], "elements": "Si O O Si Si Si Si O O Si Si O Si O O O O O O Si O O Si O O O O Si O Si O Si O O O O O O Si O O O Si O Si O Si Si O Si O Si Si O O Si O O O O O O O Si O Si O O O O O O O O O O Hf O O O O O O Hf Hf O Hf Hf Hf Hf O Hf O O Hf Hf Hf O O O O O O Hf Hf O O O O O O O Hf O O Hf O O O O O Hf O Hf O O O O O O O Hf O Hf O Hf Hf O O O Hf O Hf Hf Nb Nb O O Nb O O O Ta Ta O O O O O O O O Nb O Nb O O Nb O O O O", "tags": "1110011111001010100011011001101010001010101110000111001010011011011101011112112112111111121112112111212211211121221112212111221212211211211122111111111111111111111111111111", "positions_angstrom": [[6.641, 0.79, 12.425], [4.033, 3.858, 11.177], [1.714, 2.066, 18.401], [3.596, 3.694, 6.773], [5.059, 10.08, 8.593], [8.701, 3.055, 11.888], [0.965, 5.907, 13.039], [8.236, 1.285, 11.715], [0.58, 4.828, 14.192], [6.824, 5.911, 15.302], [6.963, 6.134, 8.36], [6.933, 4.547, 8.651], [9.58, 0.145, 11.417], [4.485, 0.013, 5.382], [5.863, 5.297, 11.977], [4.47, 0.942, 7.896], [3.487, 5.136, 13.387], [0.477, 1.61, 8.04], [4.698, 9.013, 7.445], [1.615, 8.083, 7.232], [2.734, 7.374, 19.163], [10.209, 5.718, 9.526], [4.222, 6.594, 6.726], [10.07, 3.437, 11.13], [7.56, 3.615, 10.932], [10.227, 4.294, 7.382], [6.672, 10.283, 8.759], [4.878, 9.22, 11.467], [3.315, 1.658, 10.312], [5.058, 1.201, 6.379], [0.365, 0.888, 12.008], [3.952, 9.093, 5.981], [9.839, 10.451, 9.848], [4.401, 7.62, 5.445], [2.312, 8.982, 6.022], [0.42, 6.954, 7.159], [2.814, 2.065, 16.04], [8.428, 6.353, 7.658], [4.164, 2.995, 9.789], [5.656, 6.439, 7.468], [8.166, 5.886, 14.374], [4.059, 3.789, 8.32], [3.679, 1.176, 11.846], [0.294, 1.54, 14.51], [7.069, 3.203, 9.459], [4.502, 2.638, 5.929], [7.608, 0.792, 7.86], [0.862, 3.185, 7.857], [8.03, 2.126, 8.732], [6.205, 6.694, 11.311], [7.563, 7.196, 11.973], [0.51, 4.583, 10.41], [9.959, 5.845, 7.898], [2.048, 3.235, 6.757], [5.277, 1.568, 12.016], [10.395, 0.1, 8.294], [6.612, 6.857, 9.754], [1.39, 3.783, 9.284], [3.802, 5.15, 6.124], [4.488, 9.503, 9.932], [3.707, 10.07, 12.171], [8.996, 0.065, 7.431], [6.836, 3.051, 18.379], [4.689, 4.38, 12.606], [0.916, 9.347, 8.033], [1.243, 0.905, 13.385], [5.68, 2.451, 9.635], [1.961, 7.044, 13.683], [6.688, 1.162, 6.544], [1.375, 5.252, 11.588], [2.917, 7.122, 7.64], [10.132, 6.747, 12.689], [9.656, 1.161, 18.185], [3.779, 3.443, 18.194], [9.922, 2.182, 20.561], [6.863, 0.432, 25.618], [3.578, 1.186, 17.822], [7.715, 10.372, 19.67], [8.792, 6.209, 23.978], [6.346, 4.331, 21.078], [6.669, 1.924, 20.854], [10.057, 4.168, 23.236], [6.368, 9.801, 11.869], [5.232, 3.243, 19.659], [8.569, 8.495, 19.993], [7.62, 6.582, 19.611], [0.276, 4.398, 19.619], [5.706, 2.571, 22.702], [0.386, 2.529, 22.378], [5.39, 6.009, 24.487], [9.297, 7.773, 21.894], [5.964, 10.396, 20.813], [3.558, 9.932, 16.878], [3.703, 9.6, 24.446], [5.951, 6.184, 20.685], [10.471, 6.098, 22.637], [7.729, 7.787, 23.271], [5.389, 3.413, 13.754], [4.203, 8.336, 14.642], [1.518, 0.955, 21.504], [6.775, 5.01, 25.461], [4.955, 1.124, 19.227], [0.495, 7.71, 23.741], [5.623, 10.051, 24.427], [0.742, 0.735, 19.661], [4.068, 10.34, 21.679], [7.536, 2.875, 23.528], [6.202, 6.42, 22.693], [4.154, 2.704, 21.394], [9.144, 8.369, 18.132], [2.114, 2.672, 23.362], [7.088, 6.77, 16.667], [2.867, 0.744, 23.19], [6.188, 8.079, 24.598], [10.46, 5.962, 20.642], [3.542, 5.706, 18.349], [3.082, 7.925, 21.853], [6.508, 0.464, 22.81], [4.748, 4.296, 23.464], [1.607, 4.936, 18.278], [3.636, 6.74, 24.989], [3.08, 4.33, 22.193], [9.182, 5.219, 16.865], [8.174, 1.966, 19.423], [8.671, 9.466, 23.889], [10.015, 1.0, 23.333], [8.556, 3.382, 13.409], [9.027, 2.596, 25.567], [3.903, 5.316, 20.542], [1.963, 5.835, 22.955], [4.583, 1.486, 24.014], [7.599, 5.063, 18.045], [2.119, 7.484, 16.115], [8.305, 1.124, 24.448], [9.877, 8.081, 15.108], [10.324, 9.489, 22.695], [8.429, 4.251, 24.662], [6.94, 8.596, 21.465], [1.464, 3.756, 21.075], [10.236, 9.666, 20.6], [2.586, 7.867, 23.745], [1.581, 9.799, 23.494], [8.173, 8.578, 16.445], [9.404, 4.3, 15.139], [8.661, 7.795, 13.302], [3.309, 8.791, 20.2], [5.419, 6.154, 14.599], [5.55, 5.307, 18.732], [1.111, 8.772, 15.32], [1.583, 9.885, 13.852], [4.932, 7.641, 11.673], [0.259, 3.18, 16.424], [9.878, 1.193, 16.222], [6.443, 2.549, 15.146], [3.088, 5.027, 16.164], [5.367, 1.768, 16.317], [5.076, 8.668, 19.738], [4.409, 7.023, 17.014], [7.373, 8.352, 14.502], [6.4, 9.407, 16.935], [8.39, 2.475, 15.813], [8.886, 3.981, 19.21], [2.056, 3.491, 16.818], [2.466, 10.237, 19.234], [3.5, 6.455, 14.833], [2.604, 1.712, 12.942], [6.856, 1.04, 13.975], [4.797, 8.715, 16.372], [9.171, 9.402, 12.314], [0.728, 10.174, 16.487], [6.756, 4.392, 15.968], [8.662, 10.429, 15.813]]}, "structure_after_r2SCAN": {"cell_angstrom": [10.5, 10.5, 31.0], "elements": "Si O O Si Si Si Si O O Si Si O Si O O O O O O Si O O Si O O O O Si O Si O Si O O O O O O Si O O O Si O Si O Si Si O Si O Si Si O O Si O O O O O O O Si O Si O O O O O O O O O O Hf O O O O O O Hf Hf O Hf Hf Hf Hf O Hf O O Hf Hf Hf O O O O O O Hf Hf O O O O O O O Hf O O Hf O O O O O Hf O Hf O O O O O O O Hf O Hf O Hf Hf O O O Hf O Hf Hf Nb Nb O O Nb O O O Ta Ta O O O O O O O O Nb O Nb O O Nb O O O O", "tags": "1110011111001010100011011001101010001010101110000111001010011011011101011112112112111111121112112111212211211121221112212111221212211211211122111111111111111111111111111111", "positions_angstrom": [[6.847, 0.962, 12.447], [4.321, 4.061, 11.148], [2.258, 2.546, 18.323], [3.596, 3.694, 6.773], [5.059, 10.08, 8.593], [8.799, 3.255, 11.93], [1.247, 6.197, 12.9], [8.44, 1.49, 11.741], [0.807, 5.114, 14.016], [7.206, 6.248, 15.22], [6.963, 6.134, 8.36], [6.933, 4.547, 8.651], [9.78, 0.38, 11.416], [4.485, 0.013, 5.382], [6.196, 5.489, 11.994], [4.47, 0.942, 7.896], [3.815, 5.412, 13.328], [0.477, 1.61, 8.04], [4.698, 9.013, 7.445], [1.615, 8.083, 7.232], [3.314, 7.86, 19.139], [10.257, 5.776, 9.51], [4.222, 6.594, 6.726], [10.19, 3.693, 11.274], [7.671, 3.695, 10.899], [10.227, 4.294, 7.382], [6.672, 10.283, 8.759], [5.062, 9.384, 11.489], [3.44, 1.818, 10.392], [5.058, 1.201, 6.379], [0.595, 1.166, 11.875], [3.952, 9.093, 5.981], [9.899, 10.521, 9.862], [4.401, 7.62, 5.445], [2.312, 8.982, 6.022], [0.42, 6.954, 7.159], [3.319, 2.526, 15.969], [8.428, 6.353, 7.658], [4.278, 3.111, 9.812], [5.656, 6.439, 7.468], [8.535, 6.207, 14.255], [4.059, 3.789, 8.32], [3.911, 1.366, 11.898], [0.548, 1.89, 14.392], [7.125, 3.223, 9.47], [4.502, 2.638, 5.929], [7.608, 0.792, 7.86], [0.862, 3.185, 7.857], [8.03, 2.126, 8.732], [6.452, 6.894, 11.314], [7.831, 7.489, 11.855], [0.63, 4.712, 10.403], [9.959, 5.845, 7.898], [2.048, 3.235, 6.757], [5.497, 1.774, 12.055], [10.395, 0.1, 8.294], [6.686, 6.934, 9.718], [1.39, 3.783, 9.284], [3.802, 5.15, 6.124], [4.529, 9.556, 9.972], [3.949, 10.273, 12.23], [8.996, 0.065, 7.431], [7.389, 3.559, 18.333], [4.987, 4.591, 12.584], [0.916, 9.347, 8.033], [1.447, 1.196, 13.275], [5.744, 2.466, 9.615], [2.283, 7.293, 13.558], [6.688, 1.162, 6.544], [1.595, 5.472, 11.449], [2.917, 7.122, 7.64], [10.463, 7.118, 12.552], [10.206, 1.615, 18.15], [4.314, 3.918, 18.13], [10.509, 2.739, 20.494], [7.455, 0.98, 25.556], [4.158, 1.658, 17.74], [8.279, 10.893, 19.614], [9.385, 6.756, 23.916], [6.876, 4.848, 21.016], [7.237, 2.455, 20.787], [10.649, 4.716, 23.175], [6.561, 10.009, 11.813], [5.754, 3.742, 19.597], [9.118, 9.018, 19.946], [8.124, 7.084, 19.58], [0.81, 4.912, 19.6], [6.298, 3.136, 22.64], [0.973, 3.078, 22.327], [5.983, 6.556, 24.426], [9.882, 8.311, 21.84], [6.54, 10.929, 20.769], [4.053, 10.39, 16.776], [4.296, 10.148, 24.384], [6.455, 6.698, 20.65], [11.059, 6.646, 22.587], [8.322, 8.334, 23.21], [5.679, 3.639, 13.743], [4.556, 8.673, 14.482], [2.094, 1.493, 21.449], [7.368, 5.558, 25.4], [5.502, 1.634, 19.176], [1.088, 8.257, 23.68], [6.215, 10.599, 24.366], [1.324, 1.244, 19.623], [4.641, 10.87, 21.603], [8.129, 3.423, 23.466], [6.806, 6.954, 22.625], [4.719, 3.215, 21.361], [9.582, 8.79, 18.06], [2.707, 3.219, 23.301], [7.518, 7.096, 16.584], [3.46, 1.291, 23.128], [6.781, 8.627, 24.536], [11.036, 6.5, 20.584], [4.043, 6.168, 18.278], [3.824, 8.412, 21.833], [7.101, 1.012, 22.749], [5.341, 4.843, 23.403], [2.112, 5.386, 18.214], [4.229, 7.288, 24.928], [3.651, 4.858, 22.157], [9.628, 5.599, 16.76], [8.74, 2.498, 19.382], [9.264, 10.014, 23.827], [10.608, 1.548, 23.271], [8.582, 3.602, 13.449], [9.62, 3.143, 25.505], [4.449, 5.794, 20.473], [2.556, 6.382, 22.894], [5.176, 2.034, 23.952], [8.094, 5.556, 18.038], [2.523, 7.86, 15.977], [8.898, 1.672, 24.387], [10.204, 8.376, 15.035], [10.914, 10.036, 22.643], [9.022, 4.799, 24.601], [7.523, 9.144, 21.41], [2.047, 4.29, 21.017], [10.807, 10.184, 20.528], [3.179, 8.415, 23.684], [2.174, 10.346, 23.432], [8.571, 8.929, 16.39], [9.721, 4.592, 15.105], [8.928, 8.028, 13.24], [3.899, 9.291, 20.155], [5.784, 6.466, 14.554], [6.06, 5.804, 18.656], [1.425, 9.087, 15.213], [1.757, 10.155, 13.688], [5.176, 7.813, 11.734], [0.715, 3.539, 16.311], [10.315, 1.532, 16.193], [6.873, 2.858, 15.065], [3.523, 5.453, 16.094], [5.846, 2.151, 16.34], [5.651, 9.196, 19.678], [4.838, 7.506, 16.929], [7.665, 8.631, 14.467], [6.824, 9.78, 16.865], [8.8, 2.771, 15.826], [9.411, 4.522, 19.207], [2.497, 3.901, 16.759], [3.028, 10.731, 19.177], [3.864, 6.811, 14.711], [2.846, 1.968, 12.954], [7.102, 1.217, 13.99], [5.23, 9.147, 16.193], [9.409, 9.708, 12.404], [1.177, 10.533, 16.363], [7.24, 4.712, 15.82], [9.102, 10.761, 15.785]]}, "run_times": ["melt and quench of 2 cells with the learned potential PET-MAD, 64 runs (172 atoms): 2,526 to 6,703 s each on 4 vCPUs (AMD EPYC, Intel Xeon).", "r²SCAN relaxation, 128 runs (172 atoms): 105 to 1,336 s each on 16 vCPUs (AMD EPYC, Intel Xeon).", "HSE06 single point, 4 runs (172 atoms): 536 to 884 s each on 16 vCPUs (AMD EPYC)."]}